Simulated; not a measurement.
{"formula": "ZnCoGeO4", "space_group": "Cmcm", "property": "altermagnetism and spin splitting", "method": {"name": "r²SCAN+U (U = 2.3 eV on Co)", "program": "dft", "known_error": "Its classing of a given order agreed with a second analysis for all 137 antiferromagnets in our tests, so it is as sure as the calculated order and structure."}, "notes": ["These values belong to the calculated collinear order, which may well not be the real one, and another order would have others.", "The remaining notes are on the crystal's structure and ground state.", "In our tests on oxides, the gap in r²SCAN with a U missed measured ones by 0.5 eV on average, and was about as often too wide as too narrow.", "r²SCAN+U can choose the wrong magnetic order, or give one to a crystal that really has none."], "caution": "The crystal's structure or ground state is in some doubt; see the notes after the results.", "values": {"is_altermagnet": false, "largest_spin_moment_within_a_sphere_μB": 2.62, "best_other_order_less_best_altermagnet_meV_per_magnetic_atom": -4.4}, "structure": {"cell": {"a": 5.676, "b": 8.795, "c": 6.194}, "sites": [["Zn", "4c", 0, 0.337, 0.25], ["Co", "4a", 0, 0, 0], ["Ge", "4c", 0, 0.6507, 0.25], ["O", "8f", 0, 0.2338, 0.5213], ["O", "8g", 0.2361, 0.5158, 0.25]], "relaxed_in": "r²SCAN+U (U = 2.3 eV on Co)", "starting_structure": "a calculated one from the Alexandria database"}, "ground_state": {"method": "r²SCAN+U", "program": "dft", "energy_above_hull_meV_per_atom": 66, "magnetic_order": "antiferromagnetic"}, "notes_on_the_results": {"notes": ["In the calculated order, spins are parallel out to 3.10 Å, and opposed in all of the Co–Co pairs at 5.22 Å and in none at 5.24 Å. The real crystal's pattern can be another.", "It isn't an altermagnet, since a translation takes one spin's atoms to the other's, which makes the two spins' bands the same at every k-point. Of the orders that were searched, the best altermagnet lies 4.4 meV per Co higher. That compares the best order of each sort on the structure and k-points of the search's rougher runs, and so leaves out what each gains by relaxing.", "The remaining notes are on the crystal's structure and ground state.", "The crystal lies 66 meV per atom above another structure of this formula, one from OQMD in space group P4_122."]}}